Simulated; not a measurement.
{"material": "Sr₀.₅Pb₀.₅Zr₀.₇₅Hf₀.₂₅O₃/LaScO₃ on LaScO₃(001)", "family": "junctions of perovskite oxides", "design": {"substrate": "LaScO3", "face": "001", "first": "Sr0.5Pb0.5Zr0.75Hf0.25O3", "second": "LaScO3"}, "junction": "Sr₀.₅Pb₀.₅Zr₀.₇₅Hf₀.₂₅O₃/LaScO₃ on LaScO₃(001)", "structure": "perovskite", "substrate": "LaScO₃", "face": "(001)", "method": {"program": "dft", "version": "0.2.0 for most permittivities and relaxations of superlattices", "settings": "PAW at 520 eV. Each layer is relaxed in r²SCAN as a strained bulk crystal. Its band edges are those of a dielectric-dependent hybrid, which is PBE0 with its share of exact exchange set once to the inverse of the layer's electronic permittivity in r²SCAN. r²SCAN adds the shifts from a finer k-mesh and from spin–orbit coupling. The potentials at the atoms of an r²SCAN superlattice line up the two layers, whose middles are held while the interfaces relax, and the barriers are the mean of its two interfaces'."}, "check_against_measurements": {"summary": "The barrier for holes was compared with five measured junctions (Schafranek et al., 2011; Treske et al., 2015; Baniecki et al., 2017; Kim et al., 2019; Hoffmann et al., 2026), which are too few for a verdict. Two of the five are photoemission values that their authors think 0.3 and 0.4 eV too small, and two more junctions were left out since laboratories disagree. Its mean error was 0.58 eV in a value, more than the measured values' mean size of 0.34 eV, and 0.43 eV in a change between two junctions, which beats predicting no change (0.73 eV) only through one of the five. Two barriers calculated as 1.1 eV were measured as 0.16 and 0.30 eV, and one calculated as −0.54 eV as 0.15 eV. HSE06, which hadn't been chosen beforehand, did better on the same five, with 0.37 eV in a value and 0.16 eV in a change. The barrier for electrons did worse than predicting no change, with a mean error of 1.2 eV on six junctions, whose values were derived from valence offsets and gaps, or from tunnelling fits that their authors call underestimates (Kim et al., 2017 and 2019; Cho et al., 2021). Alloys and the gaps are unchecked.", "properties": {"barrier for holes": {"bar": "missed, with too few cases, an error in a change of 0.43 eV, against a bar of 0.35 and 0.73 for predicting no change, and an error in a value of 0.58 eV, against a bar of 0.17", "least_change_taken_as_resolved": "0.75 eV"}}, "failed": {"barrier for electrons": "an error in a change of 0.83 eV, against a bar of 0.13 and 0.27 for predicting no change"}}, "warnings": "An alloy is one small ordered cell, the interfaces are undoped, and the atoms don't vibrate. Whether a layer could be grown, or would relax its strain, separate or take another structure, is untested. Each bulk layer keeps a centre of inversion, so a ferroelectric is calculated unpolarised. The superlattice's free planes can polarise. In five junctions with a titanate, barring their moves in the plane changed the r²SCAN line-up by up to 0.05 eV. Relaxed in the DFT code's r²SCAN, eleven alloys' lattice constants lay from 0.1% below to 0.8% above the interpolated ones, so an alloy's strains can be out by that much. Two B cations in equal amounts are in rock-salt order, whose gap may be far from a random alloy's. The layers share an AO plane at one interface and a BO₂ plane at the other, and the barriers are the mean of the two. Those planes leave no charge even where the cations' valences differ, so any electron gas is left out.", "definitions": "The barrier for electrons is the second layer's conduction edge less the first's, and that for holes is the first's valence edge less the second's. Of the four methods, the last is the result, and the only one that the check against measurements speaks of. The substrate only sets the lattice in the plane. Strain is positive under tension, against a lattice that in an alloy is interpolated linearly between calculated ones.", "barriers_from_the_first_layer_into_the_second_eV": {"r²SCAN": {"electrons": 0.528, "holes": 0.523}, "HSE06": {"electrons": 0.87, "holes": 0.777}, "dielectric-dependent hybrid": {"electrons": 0.887, "holes": 0.828}, "that hybrid with spin–orbit coupling": {"electrons": 1.141, "holes": 0.824}}, "calculated_alignment": "straddling (type I)", "layers": [{"material": "Sr₀.₅Pb₀.₅Zr₀.₇₅Hf₀.₂₅O₃", "is_an_ordered_model_of_an_alloy": true, "strains_along_the_cell_vectors_in_the_plane_percent": [-1.51, -1.51], "principal_strains_in_the_plane_percent": [-1.51, -1.51], "strain_along_the_growth_percent": 1.27, "mean_bonds_A": {"Zr–O": 2.094, "Hf–O": 2.079}, "mean_B_O_B_angles_degrees": {"in the plane": 154.9, "across the plane": 159.9}, "electronic_permittivity_r2scan": 5.0, "share_of_exact_exchange": 0.2, "orbitals_of_the_edges_r2scan": {"valence": {"O 2p": 0.754, "Pb 6s": 0.237}, "conduction": {"O 2s": 0.006, "O 2p": 0.017, "Zr 4d": 0.772, "Hf 5d": 0.158, "Pb 6p": 0.045}}, "gap_eV": {"r²SCAN": 3.386, "HSE06": 4.129, "dielectric-dependent hybrid": 4.457, "that hybrid with spin–orbit coupling": 4.203}, "structure_before_relaxing_A": {"symbols": ["O", "O", "O", "O", "O", "O", "O", "O", "O", "O", "O", "O", "Zr", "Zr", "Zr", "Hf", "Sr", "Pb", "Sr", "Pb"], "cell": [[5.733, 0.0, 0.0], [0.0, 5.733, 0.0], [0.0, 0.0, 8.307584]], "positions": [[1.289925, 1.576575, -0.207693], [4.156425, 1.289925, 0.207693], [1.576575, 4.443075, -0.207693], [4.443075, 4.156425, 0.207693], [0.286645, 0.0, 2.076896], [2.579855, 2.8665, 2.076896], [1.289925, 1.576575, 4.361485], [4.156425, 1.289925, 3.946099], [1.576575, 4.443075, 4.361485], [4.443075, 4.156425, 3.946099], [-0.286645, 0.0, 6.230688], [3.153145, 2.8665, 6.230688], [0.0, 0.0, 0.0], [2.8665, 2.8665, 0.0], [0.0, 0.0, 4.153792], [2.8665, 2.8665, 4.153792], [2.8665, 0.0, 2.076896], [0.0, 2.8665, 2.076896], [2.8665, 0.0, 6.230688], [0.0, 2.8665, 6.230688]]}, "structure_after_relaxing_A": {"symbols": ["O", "O", "O", "O", "O", "O", "O", "O", "O", "O", "O", "O", "Zr", "Zr", "Zr", "Hf", "Sr", "Pb", "Sr", "Pb"], "cell": [[5.733, 0.0, 0.0], [0.0, 5.733, 0.0], [5.4e-05, 2.4e-05, 8.336175]], "positions": [[1.194163, 1.674596, 8.011006], [4.014532, 1.15159, 0.221367], [1.718522, 4.581434, 8.114808], [4.538891, 4.058428, 0.325169], [0.360791, 0.089833, 2.084433], [2.502232, 2.90513, 2.094131], [1.222508, 1.656499, 4.491909], [4.030492, 1.176804, 3.945623], [1.702562, 4.55622, 4.390551], [4.510546, 4.076525, 3.844266], [5.372262, -0.089809, 6.251742], [3.230822, 2.827894, 6.242044], [-0.0, -0.0, 0.0], [2.8665, 2.8665, 0.0], [2.7e-05, 1.2e-05, 4.168087], [2.866527, 2.866512, 4.168087], [2.89421, -0.146763, 2.091319], [-0.001585, 2.765179, 2.090294], [2.838844, 0.146788, 6.244856], [0.001639, 2.967846, 6.245881]]}}, {"material": "LaScO₃", "is_an_ordered_model_of_an_alloy": false, "strains_along_the_cell_vectors_in_the_plane_percent": [0.0, 0.0], "principal_strains_in_the_plane_percent": [0.0, 0.0], "strain_along_the_growth_percent": -0.12, "mean_bonds_A": {"Sc–O": 2.104}, "mean_B_O_B_angles_degrees": {"in the plane": 149.3, "across the plane": 147.5}, "electronic_permittivity_r2scan": 4.64, "share_of_exact_exchange": 0.216, "orbitals_of_the_edges_r2scan": {"valence": {"O 2p": 0.96, "La 5p": 0.011, "La 5d": 0.019, "La 4f": 0.006}, "conduction": {"O 2p": 0.022, "Sc 3d": 0.63, "La 5d": 0.099, "La 4f": 0.249}}, "gap_eV": {"r²SCAN": 4.437, "HSE06": 5.776, "dielectric-dependent hybrid": 6.172, "that hybrid with spin–orbit coupling": 6.168}, "structure_before_relaxing_A": {"symbols": ["O", "O", "O", "O", "O", "O", "O", "O", "O", "O", "O", "O", "Sc", "Sc", "Sc", "Sc", "La", "La", "La", "La"], "cell": [[5.733, 0.0, 0.0], [0.0, 5.733, 0.0], [0.0, 0.0, 8.107]], "positions": [[1.289925, 1.576575, -0.202692], [4.156425, 1.289925, 0.202692], [1.576575, 4.443075, -0.202692], [4.443075, 4.156425, 0.202692], [0.286626, 0.0, 2.02675], [2.579874, 2.8665, 2.02675], [1.289925, 1.576575, 4.256192], [4.156425, 1.289925, 3.850808], [1.576575, 4.443075, 4.256192], [4.443075, 4.156425, 3.850808], [-0.286626, 0.0, 6.08025], [3.153126, 2.8665, 6.08025], [0.0, 0.0, 0.0], [2.8665, 2.8665, 0.0], [0.0, 0.0, 4.0535], [2.8665, 2.8665, 4.0535], [2.8665, 0.0, 2.02675], [0.0, 2.8665, 2.02675], [2.8665, 0.0, 6.08025], [0.0, 2.8665, 6.08025]]}, "structure_after_relaxing_A": {"symbols": ["O", "O", "O", "O", "O", "O", "O", "O", "O", "O", "O", "O", "Sc", "Sc", "Sc", "Sc", "La", "La", "La", "La"], "cell": [[5.733, 0.0, 0.0], [0.0, 5.733, 0.0], [0.0, 0.0, 8.097501]], "positions": [[1.182107, 1.69116, 7.6738], [4.048607, 1.17534, 0.423701], [1.684393, 4.55766, 7.6738], [4.550893, 4.04184, 0.423701], [0.56364, 0.175148, 2.024375], [2.30286, 3.041648, 2.024375], [1.182107, 1.69116, 4.472452], [4.048607, 1.17534, 3.625049], [1.684393, 4.55766, 4.472452], [4.550893, 4.04184, 3.625049], [5.16936, -0.175148, 6.073126], [3.43014, 2.691352, 6.073126], [0.0, 0.0, -0.0], [2.8665, 2.8665, -0.0], [0.0, 0.0, 4.048751], [2.8665, 2.8665, 4.048751], [2.921745, -0.229547, 2.024375], [-0.055245, 2.636953, 2.024375], [2.811255, 0.229547, 6.073126], [0.055245, 3.096047, 6.073126]]}}], "superlattice": {"thicknesses_A": {"LaScO₃": 22.3, "Sr₀.₅Pb₀.₅Zr₀.₇₅Hf₀.₂₅O₃": 27.1}, "atoms_held": [1, 3, 6, 8, 11, 14, 17, 20, 23, 26, 29, 31, 34, 36, 39, 42, 45, 48, 51, 53, 56, 59, 63, 66, 70, 73, 76, 79, 82, 85, 89, 92, 95, 98, 102, 105, 108, 111, 115, 118], "structure_before_relaxing_A": {"symbols": ["O", "O", "O", "O", "O", "O", "O", "O", "O", "O", "O", "O", "O", "O", "O", "O", "O", "O", "O", "O", "O", "O", "O", "O", "O", "O", "O", "O", "O", "O", "O", "O", "O", "Sc", "Sc", "Sc", "Sc", "Sc", "Sc", "Sc", "Sc", "Sc", "Sc", "Sc", "La", "La", "La", "La", "La", "La", "La", "La", "La", "La", "La", "O", "O", "O", "O", "O", "O", "O", "O", "O", "O", "O", "O", "O", "O", "O", "O", "O", "O", "O", "O", "O", "O", "O", "O", "O", "O", "O", "O", "O", "O", "O", "O", "O", "O", "O", "O", "O", "O", "O", "Zr", "Zr", "Zr", "Zr", "Zr", "Zr", "Zr", "Zr", "Zr", "Zr", "Hf", "Hf", "Hf", "Sr", "Sr", "Sr", "Pb", "Pb", "Pb", "Sr", "Sr", "Sr", "Sr", "Pb", "Pb", "Pb"], "cell": [[5.733, 0.0, 0.0], [0.0, 5.733, 0.0], [0.000175, 7.8e-05, 49.360696]], "positions": [[1.182282, 1.691238, 48.936995], [1.182107, 1.69116, 7.6738], [1.182107, 1.69116, 15.771301], [4.048607, 1.17534, 8.521202], [4.048607, 1.17534, 16.618703], [1.684568, 4.557738, 48.936995], [1.684393, 4.55766, 7.6738], [1.684393, 4.55766, 15.771301], [4.550893, 4.04184, 8.521202], [4.550893, 4.04184, 16.618703], [0.56364, 0.175148, 2.024375], [0.56364, 0.175148, 10.121876], [0.56364, 0.175148, 18.219377], [2.30286, 3.041648, 2.024375], [2.30286, 3.041648, 10.121876], [2.30286, 3.041648, 18.219377], [1.182107, 1.69116, 4.472452], [1.182107, 1.69116, 12.569953], [1.182107, 1.69116, 20.667454], [4.048607, 1.17534, 3.625049], [4.048607, 1.17534, 11.72255], [4.048607, 1.17534, 19.820051], [1.684393, 4.55766, 4.472452], [1.684393, 4.55766, 12.569953], [1.684393, 4.55766, 20.667454], [4.550893, 4.04184, 3.625049], [4.550893, 4.04184, 11.72255], [4.550893, 4.04184, 19.820051], [5.16936, 5.557852, 6.073126], [5.16936, 5.557852, 14.170627], [3.43014, 2.691352, 6.073126], [3.43014, 2.691352, 14.170627], [3.43014, 2.691352, 22.268128], [-0.0, -0.0, -0.0], [5.733, 5.733, 8.097501], [5.733, 5.733, 16.195002], [2.8665, 2.8665, 8.097501], [2.8665, 2.8665, 16.195002], [5.733, 5.733, 4.048751], [5.733, 5.733, 12.146252], [5.733, 5.733, 20.243753], [2.8665, 2.8665, 4.048751], [2.8665, 2.8665, 12.146252], [2.8665, 2.8665, 20.243753], [2.921745, 5.503453, 2.024375], [2.921745, 5.503453, 10.121876], [2.921745, 5.503453, 18.219377], [5.677755, 2.636953, 2.024375], [5.677755, 2.636953, 10.121876], [5.677755, 2.636953, 18.219377], [2.811255, 0.229547, 6.073126], [2.811255, 0.229547, 14.170627], [0.055245, 3.096047, 6.073126], [0.055245, 3.096047, 14.170627], [0.055245, 3.096047, 22.268128], [1.194123, 1.674578, 24.027003], [1.194177, 1.674602, 32.363178], [1.194231, 1.674626, 40.699353], [4.014546, 1.151596, 24.573539], [4.0146, 1.15162, 32.909714], [4.014654, 1.151644, 41.245889], [4.014532, 1.15159, 0.221367], [1.718482, 4.581416, 24.130805], [1.718536, 4.58144, 32.46698], [1.71859, 4.581464, 40.803155], [4.538905, 4.058434, 24.677341], [4.538959, 4.058458, 33.013516], [4.539013, 4.058482, 41.349691], [4.538891, 4.058428, 0.325169], [0.360805, 0.089839, 26.436605], [0.360859, 0.089863, 34.77278], [0.360913, 0.089887, 43.108955], [2.502246, 2.905136, 26.446303], [2.5023, 2.90516, 34.782478], [2.502354, 2.905184, 43.118653], [1.222522, 1.656505, 28.844081], [1.222576, 1.656529, 37.180256], [1.22263, 1.656553, 45.516431], [4.030506, 1.17681, 28.297795], [4.03056, 1.176834, 36.63397], [4.030614, 1.176858, 44.970145], [1.702576, 4.556226, 28.742723], [1.70263, 4.55625, 37.078898], [1.702684, 4.556274, 45.415073], [4.51056, 4.076531, 28.196438], [4.510614, 4.076555, 36.532613], [4.510668, 4.076579, 44.868788], [5.372222, 5.643173, 22.267739], [5.372276, 5.643197, 30.603914], [5.37233, 5.643221, 38.940089], [5.372384, 5.643245, 47.276264], [3.230836, 2.8279, 30.594216], [3.23089, 2.827924, 38.930391], [3.230944, 2.827948, 47.266566], [5.733014, 5.733006, 24.352172], [5.733068, 5.73303, 32.688347], [5.733122, 5.733054, 41.024522], [2.866514, 2.866506, 24.352172], [2.866568, 2.86653, 32.688347], [2.866622, 2.866554, 41.024522], [2.8665, 2.8665, 0.0], [5.733041, 5.733018, 28.520259], [5.733095, 5.733042, 36.856434], [5.733149, 5.733066, 45.192609], [2.866541, 2.866518, 28.520259], [2.866595, 2.866542, 36.856434], [2.866649, 2.866566, 45.192609], [2.894224, 5.586243, 26.443491], [2.894278, 5.586267, 34.779666], [2.894332, 5.586291, 43.115841], [5.731429, 2.765185, 26.442466], [5.731483, 2.765209, 34.778641], [5.731537, 2.765233, 43.114816], [2.838804, 0.14677, 22.260853], [2.838858, 0.146794, 30.597028], [2.838912, 0.146818, 38.933203], [2.838966, 0.146842, 47.269378], [0.001653, 2.967852, 30.598053], [0.001707, 2.967876, 38.934228], [0.001761, 2.9679, 47.270403]]}, "structure_after_relaxing_A": {"symbols": ["O", "O", "O", "O", "O", "O", "O", "O", "O", "O", "O", "O", "O", "O", "O", "O", "O", "O", "O", "O", "O", "O", "O", "O", "O", "O", "O", "O", "O", "O", "O", "O", "O", "Sc", "Sc", "Sc", "Sc", "Sc", "Sc", "Sc", "Sc", "Sc", "Sc", "Sc", "La", "La", "La", "La", "La", "La", "La", "La", "La", "La", "La", "O", "O", "O", "O", "O", "O", "O", "O", "O", "O", "O", "O", "O", "O", "O", "O", "O", "O", "O", "O", "O", "O", "O", "O", "O", "O", "O", "O", "O", "O", "O", "O", "O", "O", "O", "O", "O", "O", "O", "Zr", "Zr", "Zr", "Zr", "Zr", "Zr", "Zr", "Zr", "Zr", "Zr", "Hf", "Hf", "Hf", "Sr", "Sr", "Sr", "Pb", "Pb", "Pb", "Sr", "Sr", "Sr", "Sr", "Pb", "Pb", "Pb"], "cell": [[5.733, 0.0, 0.0], [0.0, 5.733, 0.0], [0.000175, 7.8e-05, 49.360696]], "positions": [[1.171499, 1.728349, 49.130553], [1.182107, 1.69116, 7.6738], [1.179054, 1.691979, 15.767394], [4.048607, 1.17534, 8.521202], [4.042504, 1.17133, 16.619142], [1.792213, 4.649272, 49.123991], [1.684393, 4.55766, 7.6738], [1.682718, 4.558298, 15.770867], [4.550893, 4.04184, 8.521202], [4.549266, 4.043063, 16.626938], [0.538941, 0.167224, 2.035618], [0.56364, 0.175148, 10.121876], [0.555403, 0.176666, 18.217561], [2.338238, 3.019356, 2.028086], [2.30286, 3.041648, 10.121876], [2.311285, 3.02941, 18.213254], [1.184408, 1.697966, 4.462838], [1.182107, 1.69116, 12.569953], [1.139448, 1.709649, 20.624131], [4.057087, 1.18771, 3.634717], [4.048607, 1.17534, 11.72255], [4.04768, 1.185517, 19.827726], [1.694152, 4.565344, 4.464212], [1.684393, 4.55766, 12.569953], [1.606912, 4.489117, 20.612633], [4.556165, 4.041176, 3.642891], [4.550893, 4.04184, 11.72255], [4.526308, 4.045557, 19.865061], [5.170784, 5.558318, 6.076493], [5.16936, 5.557852, 14.170627], [3.431106, 2.692257, 6.077799], [3.43014, 2.691352, 14.170627], [3.381408, 2.76814, 22.315379], [0.034807, -0.049238, -0.025043], [5.733, 5.733, 8.097501], [5.729432, 5.735996, 16.196302], [2.8665, 2.8665, 8.097501], [2.865995, 2.86578, 16.196562], [5.729701, 5.728789, 4.051879], [5.733, 5.733, 12.146252], [5.738721, 5.737724, 20.236816], [2.879355, 2.876517, 4.065734], [2.8665, 2.8665, 12.146252], [2.836612, 2.854067, 20.236186], [2.904318, 5.538459, 2.027368], [2.921745, 5.503453, 10.121876], [2.916517, 5.505241, 18.229934], [5.685207, 2.616952, 2.041237], [5.677755, 2.636953, 10.121876], [5.675398, 2.645613, 18.234934], [2.81342, 0.230354, 6.078412], [2.811255, 0.229547, 14.170627], [0.057129, 3.095439, 6.075814], [0.055245, 3.096047, 14.170627], [0.040189, 3.113905, 22.172947], [1.158806, 1.693355, 23.919795], [1.194177, 1.674602, 32.363178], [1.183883, 1.682225, 40.702985], [3.976581, 1.124262, 24.64078], [4.0146, 1.15162, 32.909714], [4.015354, 1.155335, 41.243058], [4.094189, 1.252874, 0.429572], [1.626539, 4.500207, 24.000875], [1.718536, 4.58144, 32.46698], [1.720481, 4.587843, 40.796928], [4.54566, 4.033325, 24.652301], [4.538959, 4.058458, 33.013516], [4.533246, 4.061284, 41.342624], [4.511822, 4.101683, 0.464114], [0.384256, 0.001535, 26.429781], [0.360859, 0.089863, 34.77278], [0.364257, 0.125037, 43.106238], [2.493498, 2.942249, 26.44365], [2.5023, 2.90516, 34.782478], [2.489327, 2.903451, 43.107563], [1.235277, 1.64377, 28.840254], [1.222576, 1.656529, 37.180256], [1.23046, 1.653782, 45.472441], [4.034383, 1.177405, 28.290708], [4.03056, 1.176834, 36.63397], [4.059192, 1.208652, 44.914713], [1.696556, 4.546561, 28.764844], [1.70263, 4.55625, 37.078898], [1.710034, 4.562607, 45.405829], [4.508132, 4.079094, 28.18931], [4.510614, 4.076555, 36.532613], [4.475465, 4.109756, 44.877479], [5.281197, 5.560535, 22.31976], [5.369961, 5.628166, 30.600471], [5.37233, 5.643221, 38.940089], [5.371453, 5.908983, 47.267919], [3.23743, 2.828743, 30.5928], [3.23089, 2.827924, 38.930391], [3.19552, 2.758509, 47.256907], [5.707928, 5.775792, 24.339986], [5.733068, 5.73303, 32.688347], [5.730881, 5.721364, 41.025049], [2.871439, 2.858561, 24.331943], [2.866568, 2.86653, 32.688347], [2.865589, 2.867881, 41.021026], [2.853917, 2.888804, -0.044643], [5.738604, 5.745973, 28.51503], [5.733095, 5.733042, 36.856434], [5.730638, 5.686237, 45.201174], [2.861674, 2.864544, 28.518052], [2.866595, 2.866542, 36.856434], [2.868677, 2.860376, 45.167057], [2.895189, 5.571758, 26.474477], [2.894278, 5.586267, 34.779666], [2.893603, 5.587661, 43.107711], [5.714024, 2.859319, 26.43832], [5.731483, 2.765209, 34.778641], [5.73472, 2.6927, 43.115393], [2.814969, 0.181974, 22.211349], [2.83994, 0.148047, 30.602478], [2.838912, 0.146818, 38.933203], [2.845975, 0.124082, 47.230345], [-0.000268, 2.986764, 30.601491], [0.001707, 2.967876, 38.934228], [0.015899, 2.676299, 47.278078]]}}, "run_times": ["r²SCAN relaxation of a strained layer in the DFT code, 4 runs (20 atoms): 45 to 90 s each on 16 vCPUs (AMD EPYC, Intel Xeon).", "r²SCAN bands and permittivity of a strained layer in the DFT code, 2 runs (20 atoms): 61 to 122 s each on 16 vCPUs (AMD EPYC).", "r²SCAN, HSE06, dielectric-dependent hybrid and spin–orbit levels of a strained layer in the DFT code, 2 runs (20 atoms): 133 to 335 s each on 16 vCPUs (AMD EPYC, Intel Xeon).", "r²SCAN relaxation of the superlattice (120 atoms): 924 s on 16 vCPUs (Intel Xeon)."]}